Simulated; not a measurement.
{"series": "Be on Sb's site in different crystals", "what_changes": "the host, in order of its band gap", "about": "These values are gathered from the members' own records, and the series may have further members that aren't given here. A pair of members is compared in the methods that have both. The methods disagree on it if two put it in opposite orders, each by more than any stated margin, and it's otherwise too close to tell if one is within that margin. Signs are counted likewise. A percentage is null where the mean size is within the margin. Agreement between methods doesn't show that they're right.", "quantities": [{"quantity": "the donor level, at which it stops being positive, in eV below the conduction-band bottom", "methods_and_checks": ["Each member is one guest atom in a supercell at one k-point, corrected for the cell's size, and usually by a larger cell in r²SCAN, which in narrow gaps has four. With VASP its structures were searched for in PBEsol and relaxed in r²SCAN, with rVV10 where that is named. The hybrids HSE06 and DD-RSH-CAM, in our DFT code, start mainly from those and from each other's, and r²SCAN's levels are set against HSE06's band edges, so the three aren't independent. Spin–orbit coupling is left out. Where an element has several sites, members may be on different ones. A value that isn't settled is left out, and the members' own records have further doubts. On 104 measured levels r²SCAN was 14% of the gap off on average, which passed our mark. It missed on 3d metals on a site and in Ge. On 105 measured levels HSE06 was 13% of the gap off on average, which passed our mark. It missed on 3d metals on a site, on interstitials and in Ge. On 98 measured levels DD-RSH-CAM was 16% of the gap off on average, which passed our mark. It missed on 3d metals on a site, on interstitials, in Ge, on single acceptors, on interstitial hydrogen and on 3d metals. The tests of the method as it's run here weren't blind: the calculation, and our rules for which values count, were refined after results on those cases had been seen, though nothing was fitted to them. In earlier blind tests against measurement, all three passed our mark on hydrogen and missed it on single donors, and r²SCAN passed it on 3d metals and missed it on single acceptors. A level in the gap is never negative, so the tally of signs says nothing here."], "members": [{"member": "Sb2Te3 (R-3m)", "note": "None was found in each method."}, {"member": "BiSbTe3 (P2/m)", "note": "None was found in each method."}, {"member": "Sb2Se3 (Pnma)", "note": "It is (+1/−1) in each method.", "r²SCAN+rVV10": 0.94, "HSE06": 0.86, "DD-RSH-CAM": 0.85}, {"member": "Sb2S3 (Pnma)", "note": "It is (+1/−1) in each method.", "r²SCAN+rVV10": 1.17, "HSE06": 1.1, "DD-RSH-CAM": 1.09}], "agreement": {"margin": 0.05, "all methods": {"on_each_member's_sign": {"agree": 2, "disagree": 0}, "on_each_pair's_order": {"agree": 1, "disagree": 0}}, "HSE06 against r²SCAN+rVV10": {"on_each_member's_sign": {"agree": 2, "disagree": 0}, "on_each_pair's_order": {"agree": 1, "disagree": 0}, "mean_difference": -0.075, "mean_absolute_difference_as_percent_of_the_mean_size": 7.1, "mean_absolute_difference_in_changes_between_members_as_percent_of_their_mean_size": 4.3}, "DD-RSH-CAM against r²SCAN+rVV10": {"on_each_member's_sign": {"agree": 2, "disagree": 0}, "on_each_pair's_order": {"agree": 1, "disagree": 0}, "mean_difference": -0.085, "mean_absolute_difference_as_percent_of_the_mean_size": 8.1, "mean_absolute_difference_in_changes_between_members_as_percent_of_their_mean_size": 4.3}}}, {"quantity": "the acceptor level, at which it turns negative, in eV above the valence-band top", "methods_and_checks": ["Each member is one guest atom in a supercell at one k-point, corrected for the cell's size, and usually by a larger cell in r²SCAN, which in narrow gaps has four. With VASP its structures were searched for in PBEsol and relaxed in r²SCAN, with rVV10 where that is named. The hybrids HSE06 and DD-RSH-CAM, in our DFT code, start mainly from those and from each other's, and r²SCAN's levels are set against HSE06's band edges, so the three aren't independent. Spin–orbit coupling is left out. Where an element has several sites, members may be on different ones. A value that isn't settled is left out, and the members' own records have further doubts. On 104 measured levels r²SCAN was 14% of the gap off on average, which passed our mark. It missed on 3d metals on a site and in Ge. On 105 measured levels HSE06 was 13% of the gap off on average, which passed our mark. It missed on 3d metals on a site, on interstitials and in Ge. On 98 measured levels DD-RSH-CAM was 16% of the gap off on average, which passed our mark. It missed on 3d metals on a site, on interstitials, in Ge, on single acceptors, on interstitial hydrogen and on 3d metals. The tests of the method as it's run here weren't blind: the calculation, and our rules for which values count, were refined after results on those cases had been seen, though nothing was fitted to them. In earlier blind tests against measurement, all three passed our mark on hydrogen and missed it on single donors, and r²SCAN passed it on 3d metals and missed it on single acceptors. A level in the gap is never negative, so the tally of signs says nothing here."], "members": [{"member": "Sb2Te3 (R-3m)", "note": "A hydrogen-like model gives it in each method.", "r²SCAN+rVV10": 0.0, "HSE06": 0.0, "DD-RSH-CAM": 0.0}, {"member": "BiSbTe3 (P2/m)", "note": "A hydrogen-like model gives it in each method.", "r²SCAN+rVV10": 0.0, "HSE06": 0.0, "DD-RSH-CAM": 0.0}, {"member": "Sb2Se3 (Pnma)", "note": "It is (+1/−1) in each method.", "r²SCAN+rVV10": 0.48, "HSE06": 0.58, "DD-RSH-CAM": 0.52}, {"member": "Sb2S3 (Pnma)", "note": "It is (+1/−1) in each method.", "r²SCAN+rVV10": 0.65, "HSE06": 0.74, "DD-RSH-CAM": 0.73}], "agreement": {"margin": 0.05, "all methods": {"on_each_member's_sign": {"agree": 2, "disagree": 0, "too_close_to_tell": 2}, "on_each_pair's_order": {"agree": 5, "disagree": 0, "too_close_to_tell": 1}}, "HSE06 against r²SCAN+rVV10": {"on_each_member's_sign": {"agree": 2, "disagree": 0, "too_close_to_tell": 2}, "on_each_pair's_order": {"agree": 5, "disagree": 0, "too_close_to_tell": 1}, "mean_difference": 0.0475, "mean_absolute_difference_as_percent_of_the_mean_size": 16.8, "mean_absolute_difference_in_changes_between_members_as_percent_of_their_mean_size": 16.0}, "DD-RSH-CAM against r²SCAN+rVV10": {"on_each_member's_sign": {"agree": 2, "disagree": 0, "too_close_to_tell": 2}, "on_each_pair's_order": {"agree": 5, "disagree": 0, "too_close_to_tell": 1}, "mean_difference": 0.03, "mean_absolute_difference_as_percent_of_the_mean_size": 10.6, "mean_absolute_difference_in_changes_between_members_as_percent_of_their_mean_size": 11.5}}}, {"quantity": "formation energy from the elements at 0 K, with the Fermi level in mid-gap, in eV", "methods_and_checks": ["The guest comes from its element at 0 K, and any atom that it replaces returns to its own, so no compound limits their chemical potentials. The Fermi level is in the middle of HSE06's gap, and each method has its own lowest charge there. The elements have r²SCAN's structures and magnetic orders in each method, but for weak moments and moves worth under 0.05 eV, and any change that r²SCAN found in a larger supercell is added in each. Unless it's noted otherwise, the r²SCAN and rev-vdW-DF2 values are VASP's, shifted by our DFT code's difference from it on single points in r²SCAN. The HSE06 value comes from the same code and supercells as its levels, with no dispersion forces. The rev-vdW-DF2 value comes from single points in VASP on r²SCAN's structures and spins, at each charge within 0.5 eV of the lowest in r²SCAN. HSE06's and rev-vdW-DF2's formation energies haven't been checked against measurements."], "members": [{"member": "Sb2Te3 (R-3m)", "r²SCAN+rVV10": -0.05, "HSE06": -0.16, "rev-vdW-DF2": 0.13}, {"member": "BiSbTe3 (P2/m)", "r²SCAN+rVV10": 0.14, "HSE06": 0.04, "rev-vdW-DF2": 0.33}, {"member": "Sb2Se3 (Pnma)", "r²SCAN+rVV10": -0.23, "HSE06": -0.33, "rev-vdW-DF2": -0.03}, {"member": "Sb2S3 (Pnma)", "r²SCAN+rVV10": -0.74, "HSE06": -0.86, "rev-vdW-DF2": -0.61}], "agreement": {"margin": 0.1, "all methods": {"on_each_member's_sign": {"agree": 1, "disagree": 1, "too_close_to_tell": 2}, "on_each_pair's_order": {"agree": 6, "disagree": 0}}, "HSE06 against r²SCAN+rVV10": {"on_each_member's_sign": {"agree": 2, "disagree": 0, "too_close_to_tell": 2}, "on_each_pair's_order": {"agree": 6, "disagree": 0}, "mean_difference": -0.107, "mean_absolute_difference_as_percent_of_the_mean_size": 37.1, "mean_absolute_difference_in_changes_between_members_as_percent_of_their_mean_size": 2.5}, "rev-vdW-DF2 against r²SCAN+rVV10": {"on_each_member's_sign": {"agree": 2, "disagree": 0, "too_close_to_tell": 2}, "on_each_pair's_order": {"agree": 6, "disagree": 0}, "mean_difference": 0.175, "mean_absolute_difference_as_percent_of_the_mean_size": 60.3, "mean_absolute_difference_in_changes_between_members_as_percent_of_their_mean_size": 7.8}}}]}